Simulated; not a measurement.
{"material": "amorphous SiO₂/largely crystalline HfO₂ with an oxide layer of 50% Sm and 50% V", "family": "dipole layers between amorphous silica and largely crystalline hafnia", "design": {"dopant": "Sm", "codopant": "V", "share": 50}, "added_cations_1e14_per_cm2": {"Sm": 3.63, "V": 3.63}, "method": "Learned potentials made this structure. NEP89 quenched the two films, and PET-MAD relaxed them, and then, with every mass set to 25 u, melted the middle of the stack at 5000 K, held it at 3200 K for 4.5 ps, cooled it to 1400 K in 9 ps and then to 100 K, and relaxed it. r²SCAN in our DFT code at 500 eV (PAW, Γ point, dipole correction) then relaxed it for up to 12 steps, towards 0.12 eV/Å. Atoms tagged 0 stayed where the potentials put them, and those tagged 2 moved as one body. The undoped stacks' and crystalline oxides' values were calculated beforehand in our DFT code, with the same PAW files. A threshold shift is the vacuum step of a blank, which is the same stack with a layer of HfO₂, less this stack's. The learned potential is poor for open 4f shells, so it melted Y in place of Sm, and only the DFT relaxation tells the two apart. There Sm is trivalent, with its 4f electrons held in the core, so their levels are left out of the gap.", "check_against_measurements": "This method missed its check: for six elements, differences between mean shifts were 0.32 V off, where 0.25 was allowed and predicting no change gives 0.44. That supports a large change's direction, and not its size. The other quantities are unchecked. No measured shift was compared for Sm. No measured shift was compared for V.", "limits": "There is no silicon channel, gate metal or fixed charge, and the layer was put at the interface by hand. The potentials have no explicit long-range electrostatics. PET-MAD's energies favour large dipoles more than r²SCAN's do, so it probably exaggerates differences between layers. The slab's free faces can set its gap. The melt's height is fixed by an assumed volume for each oxide, which the added thickness mostly repeats.", "note": "This is one small glass. Its step scatters from glass to glass by 0.6 to 1.2 V, depending on the layer, so only the mean of many is a prediction. A state's shares are as our DFT code divides it among the atoms, and another division would give other shares.", "caution": "Some of these results are doubtful; see the notes after them.", "zero_of_the_shifts": "The blank only adds HfO₂ to HfO₂, which should shift nothing, yet its vacuum step lies 0.26 ± 0.05 V from that of the stack with no layer, for an unknown cause. So the zero of these shifts is unsure by about that much, and those from the blank were mostly more negative than the measured ones. This layer's mean shift is negative from the blank and positive from the stack with no layer, so the calculation doesn't show which way it moves a threshold.", "threshold_shift_of_all_cells_V": {"mean": -0.241, "standard_error": 0.066, "cells": 127, "mean_from_the_stack_with_no_layer": 0.026}, "r2SCAN": {"vacuum_step_hafnia_less_silica_eV": -0.716, "slab_gap_eV": 1.696, "highest_filled_state_shares": {"Si": 0.0, "O": 0.95, "Hf": 0.05, "Sm": 0.0, "V": 0.0}, "lowest_empty_state_shares": {"Si": 0.01, "O": 0.27, "Hf": 0.0, "Sm": 0.01, "V": 0.71}, "threshold_shift_V": -0.827, "largest_force_left_eV_per_angstrom": 0.627, "dopants": {"Sm": {"effective_coordination_number": 6.11, "oxygen_bond_angstrom": 2.391, "share_of_its_oxygens_on_Si": 0.32, "share_of_its_oxygens_on_Hf": 0.59}, "V": {"effective_coordination_number": 3.87, "oxygen_bond_angstrom": 1.716, "share_of_its_oxygens_on_Si": 0.31, "share_of_its_oxygens_on_Hf": 0.31}}, "Si_O_Si_bridges": 42, "oxygens_on_one_Si": 12, "O_O_bonds": 0}, "structure_from_the_learned_potentials": {"cell_angstrom": [10.5, 10.5, 30.0], "elements": "Si O Si Si Si O O O O Si O O Si O O O O O Si O O Si O O Si Si O Si O Si O O O O Si O O Si O Si O O O Si Si O Si Si Si O Si O O O Si O O O O O O O O Si O O O O O Si O O Hf O Hf O O O O O O Hf O O O Hf Hf O Hf O O Hf Hf Hf O O Hf O Hf O O Hf Hf Hf O Hf O O O Hf O O Hf Hf Hf O O O O O O Hf O O Hf O O O O O O O O O O Hf O O Hf Hf O O O O Sm O Sm O O O O O V O V V O Sm O O O Sm O O V O O O", "tags": "000010011100010000011100110110011101101110000110110000111001101111001000221212122212212122222111211121122122221122122121122111222221111112111111111111111111111111111111", "positions_angstrom": [[8.664, 9.329, 6.389], [10.185, 8.838, 6.328], [7.684, 6.596, 6.242], [7.259, 2.282, 8.668], [7.924, 8.79, 11.786], [2.057, 10.131, 6.31], [5.978, 1.662, 7.874], [2.516, 5.44, 11.658], [4.293, 5.419, 13.559], [2.748, 2.342, 9.271], [9.453, 3.037, 5.395], [3.985, 9.291, 7.785], [4.941, 5.082, 6.415], [10.346, 0.678, 10.32], [10.035, 4.465, 7.644], [1.264, 8.725, 8.374], [8.048, 9.364, 7.909], [1.68, 3.224, 8.441], [7.469, 8.053, 8.709], [0.754, 2.188, 15.006], [3.255, 7.615, 9.566], [1.243, 0.563, 11.149], [6.226, 5.941, 5.899], [8.746, 0.332, 5.779], [5.188, 4.372, 9.402], [4.065, 5.833, 11.992], [8.416, 2.32, 7.553], [8.914, 1.082, 10.95], [4.082, 3.196, 9.53], [5.539, 1.998, 6.328], [4.389, 0.881, 6.058], [4.27, 7.438, 11.995], [8.839, 7.88, 12.687], [7.758, 1.367, 9.88], [3.386, 0.126, 7.1], [2.186, 1.802, 10.704], [0.45, 4.83, 10.082], [2.026, 5.938, 6.263], [8.416, 10.36, 11.863], [4.916, 8.91, 11.874], [6.685, 3.702, 9.273], [6.88, 1.986, 5.406], [7.811, 8.13, 5.641], [4.512, 8.522, 9.086], [0.859, 4.606, 8.558], [9.243, 2.494, 11.742], [0.803, 0.689, 14.395], [1.22, 8.806, 6.752], [0.984, 5.767, 11.287], [5.015, 5.228, 10.792], [9.922, 4.499, 6.015], [8.8, 5.603, 5.62], [1.813, 5.718, 7.864], [5.887, 7.891, 8.568], [7.065, 7.482, 16.73], [10.481, 5.296, 12.503], [6.201, 6.51, 15.759], [4.932, 5.23, 8.019], [3.539, 5.602, 5.797], [0.882, 7.277, 10.7], [0.904, 0.648, 12.755], [0.9, 5.006, 5.499], [4.902, 9.458, 10.353], [1.791, 8.302, 9.831], [7.897, 8.218, 10.249], [6.418, 8.852, 12.411], [4.967, 3.49, 6.104], [1.839, 7.519, 6.01], [1.914, 9.655, 10.725], [8.409, 1.913, 5.982], [7.998, 6.759, 7.857], [3.024, 1.074, 8.343], [6.348, 5.202, 23.079], [7.46, 3.452, 22.788], [1.374, 8.261, 17.69], [10.181, 10.45, 22.591], [6.342, 1.754, 20.986], [7.79, 1.703, 24.602], [3.401, 4.196, 19.891], [4.981, 1.699, 24.554], [10.18, 3.445, 22.587], [3.684, 10.449, 24.178], [6.122, 2.9, 18.617], [2.212, 10.448, 22.786], [7.461, 10.454, 22.789], [1.142, 3.463, 19.925], [1.096, 1.699, 23.068], [9.543, 1.789, 16.915], [1.098, 8.699, 23.07], [2.539, 8.7, 24.6], [2.539, 1.702, 24.594], [8.936, 3.449, 24.176], [1.098, 5.198, 23.069], [9.773, 10.132, 20.477], [7.808, 4.75, 12.072], [7.51, 6.622, 18.059], [6.349, 8.703, 23.077], [0.938, 5.216, 20.942], [3.24, 5.743, 18.576], [9.689, 3.435, 19.257], [4.932, 10.452, 22.594], [7.042, 6.856, 20.096], [8.239, 2.433, 18.415], [8.935, 10.452, 24.177], [7.792, 5.2, 24.605], [4.314, 6.25, 15.381], [10.233, 1.7, 24.547], [4.982, 5.201, 24.553], [2.21, 6.949, 22.787], [6.345, 1.702, 23.078], [3.905, 8.152, 14.793], [0.26, 9.981, 18.584], [3.684, 6.948, 24.179], [3.682, 3.449, 24.178], [2.29, 0.41, 19.552], [10.179, 6.948, 22.587], [4.982, 8.699, 24.55], [8.836, 5.909, 20.113], [2.539, 5.199, 24.599], [6.229, 5.084, 20.855], [3.703, 9.443, 20.106], [8.938, 6.95, 24.178], [7.792, 8.706, 24.604], [3.831, 1.554, 20.363], [0.036, 7.042, 20.459], [2.049, 7.149, 19.291], [4.931, 6.95, 22.594], [10.234, 5.198, 24.544], [4.931, 3.45, 22.595], [2.211, 3.451, 22.782], [10.234, 8.695, 24.546], [0.886, 8.914, 20.939], [8.821, 8.456, 20.495], [8.818, 3.458, 14.205], [4.977, 6.842, 19.141], [4.436, 8.647, 18.303], [3.398, 7.341, 17.119], [7.46, 6.953, 22.794], [5.315, 0.016, 20.602], [5.092, 3.363, 20.519], [1.61, 8.358, 13.364], [1.937, 2.085, 18.467], [0.908, 1.472, 20.783], [2.746, 9.803, 17.827], [9.523, 5.446, 17.982], [6.28, 8.728, 20.84], [2.184, 3.119, 16.635], [8.28, 3.892, 16.841], [10.107, 10.246, 15.002], [3.961, 9.903, 12.752], [5.285, 0.201, 18.493], [8.437, 0.606, 19.166], [5.555, 1.592, 17.505], [2.232, 0.03, 14.921], [2.893, 9.2, 13.965], [9.523, 3.213, 15.767], [3.611, 4.834, 16.66], [8.959, 10.135, 17.082], [8.398, 8.145, 16.049], [7.038, 1.235, 16.767], [0.837, 7.544, 15.998], [10.048, 8.082, 14.386], [10.214, 7.392, 18.457], [6.186, 8.724, 17.274], [9.129, 4.055, 12.537], [1.393, 4.667, 18.262], [0.144, 4.394, 16.065], [4.273, 1.992, 16.544]]}, "structure_after_r2SCAN": {"cell_angstrom": [10.5, 10.5, 30.0], "elements": "Si O Si Si Si O O O O Si O O Si O O O O O Si O O Si O O Si Si O Si O Si O O O O Si O O Si O Si O O O Si Si O Si Si Si O Si O O O Si O O O O O O O O Si O O O O O Si O O Hf O Hf O O O O O O Hf O O O Hf Hf O Hf O O Hf Hf Hf O O Hf O Hf O O Hf Hf Hf O Hf O O O Hf O O Hf Hf Hf O O O O O O Hf O O Hf O O O O O O O O O O Hf O O Hf Hf O O O O Sm O Sm O O O O O V O V V O Sm O O O Sm O O V O O O", "tags": "000010011100010000011100110110011101101110000110110000111001101111001000221212122212212122222111211121122122221122122121122111222221111112111111111111111111111111111111", "positions_angstrom": [[8.664, 9.329, 6.389], [10.185, 8.838, 6.328], [7.684, 6.596, 6.242], [7.259, 2.282, 8.668], [8.091, 8.844, 11.753], [2.057, 10.131, 6.31], [5.978, 1.662, 7.874], [2.62, 5.506, 11.582], [4.409, 5.408, 13.469], [2.758, 2.346, 9.271], [9.453, 3.037, 5.395], [3.985, 9.291, 7.785], [4.941, 5.082, 6.415], [10.416, 0.687, 10.302], [10.035, 4.465, 7.644], [1.264, 8.725, 8.374], [8.048, 9.364, 7.909], [1.68, 3.224, 8.441], [7.469, 8.053, 8.709], [1.0, 1.937, 14.878], [3.277, 7.601, 9.567], [1.31, 0.535, 11.13], [6.226, 5.941, 5.899], [8.746, 0.332, 5.779], [5.208, 4.366, 9.38], [4.174, 5.868, 11.933], [8.416, 2.32, 7.553], [8.992, 1.14, 10.925], [4.092, 3.203, 9.523], [5.539, 1.998, 6.328], [4.389, 0.881, 6.058], [4.453, 7.464, 11.932], [9.086, 7.995, 12.61], [7.81, 1.401, 9.877], [3.386, 0.126, 7.1], [2.22, 1.813, 10.716], [0.49, 4.841, 10.099], [2.026, 5.938, 6.263], [8.494, 10.429, 11.83], [5.109, 8.93, 11.812], [6.703, 3.706, 9.251], [6.88, 1.986, 5.406], [7.811, 8.13, 5.641], [4.512, 8.522, 9.086], [0.859, 4.606, 8.558], [9.347, 2.556, 11.685], [1.032, 0.417, 14.372], [1.22, 8.806, 6.752], [1.075, 5.795, 11.267], [5.103, 5.241, 10.748], [9.922, 4.499, 6.015], [8.8, 5.603, 5.62], [1.813, 5.718, 7.864], [5.887, 7.891, 8.568], [7.601, 6.956, 16.534], [10.646, 5.406, 12.57], [6.489, 6.217, 15.634], [4.932, 5.23, 8.019], [3.539, 5.602, 5.797], [0.909, 7.302, 10.698], [1.042, 0.439, 12.734], [0.9, 5.006, 5.499], [4.977, 9.487, 10.306], [1.822, 8.307, 9.815], [7.963, 8.237, 10.227], [6.595, 8.854, 12.374], [4.967, 3.49, 6.104], [1.839, 7.519, 6.01], [2.018, 9.663, 10.664], [8.409, 1.913, 5.982], [7.998, 6.759, 7.857], [3.024, 1.074, 8.343], [7.39, 5.065, 22.946], [8.502, 3.316, 22.655], [1.971, 8.344, 17.477], [11.223, 10.313, 22.458], [7.295, 1.624, 20.832], [8.832, 1.566, 24.469], [4.259, 4.126, 19.722], [6.023, 1.563, 24.421], [11.222, 3.308, 22.454], [4.726, 10.313, 24.044], [6.85, 2.753, 18.504], [3.254, 10.312, 22.652], [8.503, 10.318, 22.656], [1.798, 3.317, 19.927], [2.138, 1.562, 22.935], [10.254, 1.699, 16.985], [2.14, 8.563, 22.937], [3.582, 8.564, 24.467], [3.581, 1.565, 24.461], [9.978, 3.313, 24.042], [2.14, 5.062, 22.936], [10.714, 10.148, 20.406], [7.946, 4.79, 12.361], [7.955, 6.138, 17.891], [7.391, 8.567, 22.944], [1.844, 5.149, 20.816], [3.719, 5.586, 18.449], [10.384, 3.183, 19.477], [5.974, 10.316, 22.462], [7.602, 6.59, 19.87], [9.004, 2.318, 18.494], [9.977, 10.315, 24.044], [8.834, 5.064, 24.472], [4.596, 6.169, 15.308], [11.276, 1.564, 24.414], [6.024, 5.064, 24.42], [3.252, 6.813, 22.654], [7.388, 1.566, 22.945], [4.388, 8.172, 14.795], [1.248, 10.118, 18.6], [4.726, 6.812, 24.046], [4.724, 3.313, 24.045], [3.129, 0.209, 19.498], [11.221, 6.812, 22.454], [6.024, 8.562, 24.417], [9.644, 6.061, 19.758], [3.581, 5.063, 24.466], [7.107, 4.879, 20.713], [4.65, 9.281, 19.916], [9.98, 6.813, 24.045], [8.834, 8.569, 24.471], [4.771, 1.374, 20.283], [0.74, 7.031, 20.4], [2.2, 6.924, 18.892], [5.973, 6.813, 22.461], [11.276, 5.061, 24.411], [5.973, 3.313, 22.462], [3.253, 3.315, 22.649], [11.276, 8.558, 24.413], [1.913, 8.857, 20.763], [9.86, 8.498, 20.748], [9.19, 3.433, 14.24], [5.577, 6.736, 19.008], [5.236, 8.545, 18.101], [3.996, 7.24, 17.083], [8.502, 6.816, 22.661], [6.292, -0.133, 20.428], [5.858, 3.165, 20.389], [2.093, 8.231, 13.308], [2.774, 1.955, 18.524], [1.846, 1.348, 20.787], [3.575, 9.682, 17.683], [10.369, 5.769, 17.498], [7.201, 8.532, 20.601], [2.745, 2.795, 16.552], [9.025, 3.8, 16.924], [10.504, 9.854, 15.045], [4.226, 9.951, 12.728], [6.204, 0.023, 18.293], [9.169, 0.414, 19.143], [6.318, 1.497, 17.338], [2.536, -0.09, 14.918], [3.296, 9.135, 13.966], [10.096, 3.054, 15.762], [4.051, 4.716, 16.58], [9.323, 9.747, 17.107], [9.02, 7.13, 15.782], [7.741, 1.203, 16.518], [1.452, 7.219, 15.96], [10.517, 7.525, 14.128], [10.488, 8.031, 18.017], [7.116, 8.449, 17.048], [9.306, 4.05, 12.618], [1.994, 4.407, 18.18], [0.793, 4.206, 15.843], [4.985, 1.869, 16.428]]}, "notes_on_the_results": {"known_limit": "Where our DFT code holds a lanthanide's 4f shell in the core, it uses pslibrary's PAW files with an added f projector. That projector was set by agreement with VASP, so a repeat in VASP isn't wholly independent. "}, "run_times": ["melt and quench of 2 cells with the learned potential PET-MAD, 64 runs (168 atoms): 2,203 to 5,305 s each on 4 vCPUs (AMD EPYC, Intel Xeon).", "r²SCAN relaxation in our DFT code, 128 runs (168 atoms): 153 to 782 s each on 16 vCPUs (AMD EPYC, Intel Xeon).", "HSE06 single point in our DFT code, 4 runs (168 atoms): 536 to 917 s each on 16 vCPUs (AMD EPYC)."]}